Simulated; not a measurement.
{"formula": "V6WCo", "space_group": "Pm-3", "property": "electric field gradients and quadrupole couplings", "method": {"name": "r²SCAN", "program": "dft", "known_error": "In our tests on 74 crystals, 83 quadrupole couplings of various elements lay typically 10% from the measured ones, and within 25% four times in five, though small ones can be far off."}, "notes": ["The gradients are for atoms at rest. Vzz is the tensor's principal value of largest size. A coupling is the size of eQVzz/h, for the isotope's tabulated quadrupole moment Q (Stone, IAEA, INDC(NDS)-0833, 2021).", "Spin–orbit coupling is left out, which can move the gradients at and beside W. In our tests it moved some heavy elements' by next to nothing, and Bi's in Bi₂Se₃ by over half.", "The remaining notes are on the crystal's structure and ground state.", "r²SCAN puts the magnetic metals Cr, Fe and Co too low in energy beside many of their compounds, so one that has been made can seem unstable, most of all where that element is among its competing phases."], "structure": {"cell": {"a": 4.735}, "sites": [["V", "6f", 0.2557, 0, 0.5], ["W", "1a", 0, 0, 0], ["Co", "1b", 0.5, 0.5, 0.5]], "relaxed_in": "r²SCAN", "starting_structure": "a calculated one from the Alexandria database"}, "values": {"sites": {"V": {"Vzz_1e21_V_per_m2": 3.63, "asymmetry": 0.53, "Vzz_axis": "along ⟨100⟩ (towards a neighbouring V)", "isotope": "51V", "quadrupole_coupling_size_MHz": 4.57, "highest_NQR_line_MHz": 0.95}, "W": {"Vzz_1e21_V_per_m2": 0.0}, "Co": {"Vzz_1e21_V_per_m2": 0.0}}}, "ground_state": {"method": "r²SCAN", "program": "dft", "energy_above_hull_meV_per_atom": 85, "magnetic_order": "none"}, "notes_on_the_results": {"notes": ["By Löwdin's projections, V's d orbitals hold 4.00 electrons, and dxy + dx²−y² − (dxz + dyz)/2 − dz² is −0.27, with z along the axis of Vzz. These counts move charge from anions to cations, so they compare only between sites with like neighbours, and to about 0.03 electron. A positive imbalance makes Vzz more positive, but uneven p orbitals, which aren't counted, often outweigh it."]}, "run_times": {"this_property": ["r²SCAN single point with electric field gradients (8 atoms, 3,456 k-points): 16 s on 16 vCPUs (Intel Xeon).", "r²SCAN single point with electric field gradients (8 atoms, 2,000 k-points): 14 s on 4 vCPUs (AMD EPYC).", "r²SCAN single point (8 atoms, 864 k-points): 17 s on 4 vCPUs (Intel Xeon).", "Together these used 6.3 vCPU-minutes."]}}